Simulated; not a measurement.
{"material": "amorphous SiO₂/largely crystalline HfO₂ with an oxide layer of 50% Ga and 50% Sc, at 3.6×10¹⁴ cations/cm²", "family": "thinner and thicker dipole layers between amorphous silica and largely crystalline hafnia", "design": {"dopant": "Sc", "codopant": "Ga", "share": 50, "cations": 4}, "added_cations_1e14_per_cm2": {"Ga": 1.81, "Sc": 1.81}, "method": "Learned potentials made this structure. NEP89 quenched the two films, and PET-MAD relaxed them, and then, with every mass set to 25 u, melted the middle of the stack at 5000 K, held it at 3200 K for 4.5 ps, cooled it to 1400 K in 9 ps and then to 100 K, and relaxed it. r²SCAN at 500 eV (PAW, Γ point, dipole correction) then relaxed it for up to 12 steps, towards 0.12 eV/Å. Atoms tagged 0 stayed where the potentials put them, and those tagged 2 moved as one body. The undoped stacks' and crystalline oxides' values were calculated beforehand in the DFT code, with the same PAW files. A threshold shift is the vacuum step of a blank, which is the same stack with a layer of HfO₂, less this stack's. The blank's layer has as many cations as this one. What HSE06 adds to the blank is taken from a blank with eight. No cell was tested for whether bonds still join the silica to the hafnia.", "check_against_measurements": "At this dose the method failed its check. With La, Al and Y, mean shifts from the blank were 0.165 V off, where predicting no shift gives 0.166, though the three came out in the measured order. From the stack with no layer, which wasn't the check's zero, they were 0.05 V off. The measured values were interpolated or scaled from other doses, and the other elements and quantities are unchecked at this one. No measured shift was compared for Ga. Measured with Sc alone, in other stacks: −0.05 V for a whole film of its oxide, with fixed charge taken out (Adachi et al., ECS Transactions 11(4), 157, 2007).", "limits": "There is no silicon channel, gate metal or fixed charge, and the layer was put at the interface by hand. The potentials have no explicit long-range electrostatics. PET-MAD's energies favour large dipoles more than r²SCAN's do, so it probably exaggerates differences between layers. The slab's free faces can set its gap. The melt's height is fixed by an assumed volume for each oxide, which the added thickness mostly repeats.", "note": "This is one small glass. Its step scatters from glass to glass by 0.6 to 1.2 V, depending on the layer, so only the mean of many is a prediction. A state's shares are as the DFT code divides it among the atoms, and another division would give other shares.", "zero_of_the_shifts": "The blank only adds HfO₂ to HfO₂, which should shift nothing, yet its vacuum step lies 0.21 ± 0.05 V from that of the stack with no layer, for an unknown cause. So the zero of these shifts is unsure by about that much, and those from the blank were mostly more negative than the measured ones. This layer's mean shift is negative from the blank and positive from the stack with no layer, so the calculation doesn't show which way it moves a threshold.", "threshold_shift_of_all_cells_V": {"mean": -0.055, "standard_error": 0.077, "cells": 127, "mean_from_the_stack_with_no_layer": 0.153}, "r2SCAN": {"vacuum_step_hafnia_less_silica_eV": -2.152, "slab_gap_eV": 3.304, "highest_filled_state_shares": {"O": 0.94, "Si": 0.03, "Hf": 0.02, "Ga": 0.0, "Sc": 0.0}, "lowest_empty_state_shares": {"O": 0.39, "Si": 0.0, "Hf": 0.6, "Ga": 0.0, "Sc": 0.0}, "threshold_shift_V": 0.963, "largest_force_left_eV_per_angstrom": 0.086, "dopants": {"Ga": {"effective_coordination_number": 4.01, "oxygen_bond_angstrom": 1.877, "share_of_its_oxygens_on_Si": 0.0, "share_of_its_oxygens_on_Hf": 1.0}, "Sc": {"effective_coordination_number": 4.18, "oxygen_bond_angstrom": 2.023, "share_of_its_oxygens_on_Si": 0.64, "share_of_its_oxygens_on_Hf": 0.55}}, "Si_O_Si_bridges": 45, "oxygens_on_one_Si": 7, "O_O_bonds": 0}, "structure_from_the_learned_potentials": {"cell_angstrom": [10.5, 10.5, 28.0], "elements": "O O Si O O O O O O O Si O O O Si Si O O Si Si O O Si Si O O Si O Si Si O Si Si Si Si Si O Si Si O Si O Si O O O O O Si O O O O O O Si O O O O O O O Si O O Si O O O O O O Hf Hf Hf O O O Hf O O O O O Hf O O O Hf Hf Hf O O O Hf O O O O O Hf O O O O O O O Hf O O O O Hf O Hf O O Hf Hf O O O Hf O O O O O Hf O Hf Hf Hf Hf O Hf O O O Hf O Hf O O Ga O Ga O O Sc O Sc", "tags": "1010001011010010111101101000001110001111111110101111000010000010000101112211222121112211111212222121121221212212111112122111222222211112111222211111111111", "positions_angstrom": [[8.438, 8.888, 10.24], [10.096, 2.97, 6.312], [1.147, 9.576, 11.413], [10.276, 7.886, 8.436], [8.275, 9.634, 7.792], [0.673, 5.413, 7.554], [7.709, 3.126, 10.33], [6.567, 9.819, 5.647], [1.205, 6.329, 10.018], [0.895, 0.349, 12.35], [7.968, 6.648, 6.661], [5.687, 3.648, 13.844], [10.433, 0.871, 7.857], [6.603, 4.826, 8.653], [9.019, 5.506, 12.038], [10.237, 1.318, 6.302], [5.813, 6.239, 13.564], [9.045, 1.495, 13.1], [7.94, 0.472, 13.693], [2.405, 5.533, 10.792], [8.426, 7.992, 5.805], [3.191, 2.533, 11.575], [6.27, 4.826, 12.957], [3.906, 7.888, 8.211], [3.591, 6.585, 11.091], [9.047, 0.356, 5.678], [1.273, 0.52, 8.688], [5.052, 3.951, 6.832], [8.095, 9.594, 6.179], [8.754, 8.41, 8.744], [8.145, 5.684, 10.566], [3.888, 8.16, 11.198], [3.117, 2.769, 9.923], [2.573, 0.771, 6.148], [4.541, 2.48, 7.282], [5.128, 10.182, 6.312], [2.572, 8.946, 11.811], [10.435, 1.655, 12.308], [8.875, 8.583, 11.759], [8.375, 7.182, 12.331], [7.003, 4.604, 10.2], [4.957, 8.582, 12.323], [2.358, 3.349, 12.787], [2.83, 4.352, 9.756], [2.173, 4.856, 12.24], [2.347, 10.496, 7.584], [6.404, 0.897, 13.646], [4.578, 6.407, 8.062], [9.328, 3.243, 10.25], [9.937, 4.291, 11.31], [7.918, 4.766, 13.06], [10.031, 1.854, 10.736], [7.896, 7.128, 8.23], [5.435, 1.147, 6.994], [3.135, 2.264, 6.486], [9.962, 4.317, 7.274], [8.098, 9.547, 12.833], [4.354, 2.448, 8.889], [2.32, 7.533, 7.972], [6.473, 6.124, 6.304], [8.878, 5.3, 6.551], [1.109, 0.936, 5.467], [4.155, 8.598, 9.659], [0.96, 6.769, 8.448], [9.624, 3.639, 8.721], [4.681, 8.892, 7.198], [5.628, 5.337, 7.455], [1.899, 1.854, 9.377], [3.78, 10.468, 5.388], [10.474, 8.552, 11.793], [0.875, 2.745, 13.032], [1.077, 9.916, 9.836], [5.778, 5.632, 20.601], [7.033, 2.13, 22.182], [8.569, 7.637, 17.202], [2.688, 4.068, 16.184], [8.501, 5.634, 20.788], [5.779, 2.13, 20.6], [5.741, 0.381, 22.557], [3.6, 0.554, 16.967], [5.739, 7.386, 22.557], [7.521, 9.474, 17.771], [7.689, 1.817, 17.889], [1.107, 4.989, 15.702], [0.486, 3.882, 22.549], [9.617, 7.382, 21.075], [3.095, 3.266, 14.264], [9.995, 0.333, 18.969], [9.619, 5.877, 17.138], [9.657, 5.326, 15.031], [0.921, 2.145, 18.385], [7.035, 9.128, 22.182], [2.354, 2.164, 16.827], [3.253, 2.133, 20.797], [5.782, 9.127, 20.599], [9.616, 3.882, 21.074], [0.487, 0.381, 22.55], [6.757, 7.082, 17.921], [8.503, 9.131, 20.789], [6.895, 4.202, 18.088], [10.047, 9.126, 16.93], [4.365, 7.385, 21.087], [10.14, 2.013, 16.964], [8.183, 7.38, 22.605], [2.928, 3.882, 22.609], [4.523, 7.332, 19.045], [5.74, 3.884, 22.558], [4.53, 3.815, 19.0], [8.18, 3.882, 22.601], [1.778, 9.131, 22.182], [8.597, 3.844, 15.693], [0.486, 7.382, 22.55], [2.002, 0.187, 18.274], [3.98, 5.612, 16.908], [5.438, 5.57, 18.425], [3.74, 0.304, 14.968], [5.869, 2.361, 18.433], [0.529, 5.626, 20.593], [8.441, 7.062, 15.29], [1.779, 5.63, 22.181], [7.035, 5.632, 22.182], [1.764, 7.342, 17.965], [4.903, 0.441, 18.758], [1.799, 4.102, 18.197], [9.616, 0.383, 21.076], [3.251, 9.134, 20.796], [2.927, 0.382, 22.612], [3.252, 5.634, 20.795], [0.526, 2.13, 20.595], [8.182, 0.38, 22.604], [4.367, 0.383, 21.088], [9.823, 3.84, 18.9], [8.889, 0.4, 17.065], [0.733, 9.121, 18.534], [5.711, 8.92, 18.45], [4.368, 3.884, 21.085], [5.854, 4.66, 11.356], [4.232, 8.984, 14.199], [4.998, 2.068, 16.617], [0.528, 9.127, 20.594], [8.499, 2.131, 20.788], [1.78, 2.131, 22.181], [2.925, 7.382, 22.61], [0.561, 5.644, 18.454], [9.826, 7.493, 18.999], [5.9, 8.712, 15.053], [8.584, 3.51, 17.459], [8.379, 0.166, 15.214], [3.226, 7.368, 16.778], [10.166, 5.797, 13.207], [4.133, 9.026, 17.173], [5.039, 2.016, 14.462], [2.987, 7.759, 15.045], [7.06, 7.65, 13.891]]}, "structure_after_r2SCAN": {"cell_angstrom": [10.5, 10.5, 28.0], "elements": "O O Si O O O O O O O Si O O O Si Si O O Si Si O O Si Si O O Si O Si Si O Si Si Si Si Si O Si Si O Si O Si O O O O O Si O O O O O O Si O O O O O O O Si O O Si O O O O O O Hf Hf Hf O O O Hf O O O O O Hf O O O Hf Hf Hf O O O Hf O O O O O Hf O O O O O O O Hf O O O O Hf O Hf O O Hf Hf O O O Hf O O O O O Hf O Hf Hf Hf Hf O Hf O O O Hf O Hf O O Ga O Ga O O Sc O Sc", "tags": "1010001011010010111101101000001110001111111110101111000010000010000101112211222121112211111212222121121221212212111112122111222222211112111222211111111111", "positions_angstrom": [[8.457, 8.875, 10.236], [10.096, 2.97, 6.312], [1.144, 9.53, 11.417], [10.276, 7.886, 8.436], [8.275, 9.634, 7.792], [0.673, 5.413, 7.554], [7.669, 3.027, 10.261], [6.567, 9.819, 5.647], [1.165, 6.322, 10.017], [0.827, 0.288, 12.353], [7.968, 6.648, 6.661], [5.61, 3.542, 13.847], [10.433, 0.871, 7.857], [6.603, 4.826, 8.653], [8.963, 5.442, 12.01], [10.237, 1.318, 6.302], [5.654, 6.123, 13.441], [8.935, 1.436, 13.002], [7.742, 0.45, 13.486], [2.364, 5.512, 10.758], [8.426, 7.992, 5.805], [3.154, 2.518, 11.562], [6.168, 4.704, 12.928], [3.906, 7.888, 8.211], [3.559, 6.554, 11.049], [9.047, 0.356, 5.678], [1.273, 0.52, 8.688], [5.052, 3.951, 6.832], [8.095, 9.594, 6.179], [8.754, 8.41, 8.744], [8.064, 5.598, 10.578], [3.894, 8.114, 11.156], [3.107, 2.761, 9.901], [2.573, 0.771, 6.148], [4.541, 2.48, 7.282], [5.128, 10.182, 6.312], [2.604, 8.93, 11.845], [10.35, 1.581, 12.252], [8.883, 8.519, 11.742], [8.346, 7.124, 12.285], [6.958, 4.5, 10.177], [4.996, 8.47, 12.27], [2.243, 3.322, 12.717], [2.809, 4.341, 9.73], [2.087, 4.834, 12.193], [2.347, 10.496, 7.584], [6.214, 0.852, 13.27], [4.578, 6.407, 8.062], [9.286, 3.164, 10.206], [9.852, 4.202, 11.298], [7.837, 4.725, 13.066], [9.991, 1.769, 10.672], [7.896, 7.128, 8.23], [5.435, 1.147, 6.994], [3.135, 2.264, 6.486], [9.962, 4.317, 7.274], [8.033, 9.494, 12.734], [4.354, 2.448, 8.889], [2.32, 7.533, 7.972], [6.473, 6.124, 6.304], [8.878, 5.3, 6.551], [1.109, 0.936, 5.467], [4.149, 8.612, 9.651], [0.96, 6.769, 8.448], [9.624, 3.639, 8.721], [4.681, 8.892, 7.198], [5.628, 5.337, 7.455], [1.88, 1.861, 9.37], [3.78, 10.468, 5.388], [10.488, 8.477, 11.79], [0.776, 2.693, 12.957], [1.122, 9.901, 9.847], [5.49, 5.41, 20.321], [6.745, 1.908, 21.902], [8.221, 7.486, 16.982], [2.358, 3.936, 16.096], [8.213, 5.412, 20.507], [5.491, 1.909, 20.32], [5.453, 0.159, 22.277], [3.315, 0.384, 16.713], [5.451, 7.165, 22.276], [7.198, 9.311, 17.56], [7.442, 1.661, 17.724], [0.703, 4.915, 15.857], [0.198, 3.661, 22.268], [9.329, 7.16, 20.795], [2.936, 3.24, 14.202], [9.701, 0.117, 18.725], [9.047, 5.605, 16.983], [9.23, 5.174, 14.878], [0.644, 1.914, 18.147], [6.747, 8.907, 21.902], [2.125, 2.006, 16.639], [2.965, 1.911, 20.516], [5.494, 8.906, 20.319], [9.328, 3.66, 20.794], [0.199, 0.16, 22.269], [6.405, 6.919, 17.66], [8.215, 8.91, 20.508], [6.577, 4.016, 17.81], [9.716, 8.949, 16.667], [4.077, 7.163, 20.806], [9.921, 1.758, 16.696], [7.895, 7.159, 22.325], [2.64, 3.661, 22.328], [4.191, 7.134, 18.771], [5.452, 3.663, 22.277], [4.241, 3.604, 18.714], [7.892, 3.66, 22.321], [1.49, 8.909, 21.902], [8.343, 3.542, 15.445], [0.198, 7.16, 22.269], [1.696, -0.033, 17.987], [3.667, 5.442, 16.674], [5.142, 5.379, 18.162], [3.475, 0.185, 14.71], [5.591, 2.156, 18.177], [0.241, 5.404, 20.312], [8.108, 6.947, 15.082], [1.491, 5.408, 21.901], [6.747, 5.41, 21.902], [1.429, 7.148, 17.675], [4.58, 0.242, 18.508], [1.517, 3.877, 18.086], [9.328, 0.161, 20.796], [2.963, 8.913, 20.516], [2.639, 0.161, 22.331], [2.964, 5.412, 20.515], [0.238, 1.908, 20.314], [7.894, 0.159, 22.324], [4.079, 0.161, 20.808], [9.526, 3.61, 18.627], [8.591, 0.236, 16.858], [0.425, 8.913, 18.252], [5.379, 8.724, 18.168], [4.08, 3.663, 20.805], [5.803, 4.49, 11.327], [3.959, 8.852, 14.041], [4.784, 1.818, 16.366], [0.24, 8.906, 20.314], [8.211, 1.91, 20.508], [1.492, 1.91, 21.9], [2.637, 7.161, 22.33], [0.207, 5.412, 18.076], [9.536, 7.282, 18.714], [5.632, 8.617, 14.917], [8.268, 3.36, 17.221], [7.977, 0.141, 15.04], [2.889, 7.186, 16.515], [10.092, 5.698, 13.196], [3.788, 8.843, 16.887], [4.848, 1.878, 14.236], [2.716, 7.556, 14.769], [6.776, 7.66, 13.636]]}, "run_times": ["melt and quench of 2 cells with the learned potential PET-MAD, 64 runs (154 atoms): 1,962 to 5,348 s each on 4 vCPUs (AMD EPYC, Intel Xeon).", "r²SCAN relaxation, 128 runs (154 atoms): 89 to 797 s each on 16 vCPUs (AMD EPYC, Intel Xeon).", "HSE06 single point, 4 runs (154 atoms): 390 to 873 s each on 16 vCPUs (AMD EPYC, Intel Xeon)."]}